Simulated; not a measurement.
{"formula": "Zr3Ru3Ge2Si", "space_group": "P-62m", "property": "optical response and colour of a metal", "method": {"name": "r²SCAN", "program": "dft", "known_error": "In our tests on 21 metals, its reflectance near 633 nm missed the measured one by 4 percentage points in the median, but by 19 to 28 in copper, TiN and AuAl₂, and in an earlier test by 38 in VN."}, "notes": ["The spectrum is that of independent particles, without local fields or spin–orbit coupling. The free electrons' damping isn't calculated, but taken as 0.1 eV. The transitions between bands are smeared by 0.1 eV, and their lifetimes, which would smooth peaks and dips, are left out.", "A reflectance is a flat surface's at normal incidence, and the colour is that of its mirror reflection in daylight. They and ε are means over polarisations. The film is free-standing and has that mean ε, and the sunlight is AM1.5G. The sphere is far smaller than the wavelength, and a value for a range is a mean over photon energy. The dip is the lowest clear local minimum from 390 to 750 nm, and its place is only rough.", "The lowest plasmon is taken as the first energy at which ε₁ rises through zero with an ε₂ under 2, or under 5 if that zero is sharp. The strongest peak of energy loss can lie far higher. Over 8 eV ε₁ often grazes zero, so the plasmon can be many eV wide, and another zero could have counted. Its energy hasn't been tested against measurement."], "caution": "Some of these results are doubtful; see the notes after them.", "values": {"unscreened_plasma_energy_of_free_electrons_eV": 3.92, "least_unscreened_plasma_energy_over_polarisations_eV": 1.87, "polarisation_of_plasmon_and_onset": "along c", "lowest_plasmon_eV": 19.6, "interband_onset_eV": null, "reflectance_percent": {"450 nm": 51, "550 nm": 51, "633 nm": 53, "650 nm": 53}, "permittivity_at_633_nm": {"ε1": 13, "ε2": 26}, "dip_in_reflectance": {"wavelength_nm": 520, "reflectance_percent": 50}, "interband_ε2": {"0.5 eV": 18, "0.75 eV": 21, "1 eV": 17, "1.25 eV": 20, "1.5 eV": 19, "2 eV": 27, "3 eV": 22, "5 eV": 10}, "colour_CIELAB": {"L*": 77, "a*": 2, "b*": 0, "C*": 2}, "sunlight_absorbed_by_an_opaque_piece_percent": 45, "daylight_through_a_10_nm_film_percent": 18, "width_of_hyperbolic_range_eV": 0.81, "absorption_of_a_small_sphere_in_water_um2_per_um3": {"400 to 700 nm": 10, "700 to 1350 nm": 4.4}, "mean_interband_ε2_from_800_to_2500_nm": 19}, "structure": {"cell": {"a": 6.771, "c": 3.684}, "sites": [["Zr", "3f", 0.4094, 0, 0], ["Ru", "3g", 0.7601, 0, 0.5], ["Ge", "2d", "1/3", "2/3", 0.5], ["Si", "1a", 0, 0, 0]], "relaxed_in": "r²SCAN", "starting_structure": "a guess, made by putting other elements into another crystal's structure, and relaxing or resizing it with learned potentials"}, "ground_state": {"method": "r²SCAN", "program": "dft", "energy_above_hull_meV_per_atom": 0, "magnetic_order": "none"}, "notes_on_the_results": {"notes": ["The free electrons' plasma energy is 3.92 eV (1.9 across c and 6.3 along c). The plasmon is given for light polarised along c, where the crystal conducts best. That polarisation's ε₁ first rises through zero at 1.44 eV, but with an ε₂ of 9.8 that is too damped to count as a plasmon. The lowest zero that is sharp, or has little loss, is the plasmon at 19.60 eV.", "Up to 8 eV, the mean ε₂ of the transitions between bands has local peaks of 21 at 0.7 eV, 27 at 2.0 eV and 8.4 at 6.9 eV. For light polarised along c, the ε₂ of the transitions between bands is already over 1 at 0.3 eV, the lowest energy that is looked at, so no onset is given. A clear window, in which it stays under 1 just above the plasmon, is looked for only where the plasmon lies under 5 eV.", "At 633 nm, depending on the polarisation, it reflects 56% across c and 48% along c, a contrast of 8 points.", "Between 0.5 and 5 eV, a small sphere of it in water absorbs with its most prominent peak at 1.38 eV, where its cross-section for each volume is 7.3 μm² per μm³ and ε is −3.3 + 9.1i for the polarisation that absorbs most. By 5 eV that cross-section has risen further, to 53. The sphere's plasmon needs ε₁ near −3.5 and a small ε₂.", "From 0.38 eV to 1.19 eV the crystal is hyperbolic: ε₁ is negative for one polarisation and positive for another, and in both larger in size than ε₂. The loss matters least at 0.48 eV, where ε is 28 + 17i across c and −139 + 57i along c. Its lower end is set by the positive ε₁, and just beyond it ε is 14 + 15i across c. Its upper end is set by the positive ε₁, and just beyond it ε is 27 + 27i across c.", "Its free electrons move almost only along one direction. Such a metal often opens a gap by a Peierls distortion, which needs a larger cell or less symmetry than the relaxation allows."]}, "run_times": {"this_property": ["r²SCAN single point with independent-particle optics (9 atoms, 588 k-points, 135 bands, k·p interpolation between the k-points): 1.9 min on 4 vCPUs (AMD EPYC)."]}}